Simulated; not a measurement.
{"formula": "LuFe2O4", "space_group": "R-3m", "property": "sound speeds, the Debye temperature, and rough estimates of the thermal conductivity", "method": {"name": "Christoffel's equation for sound, starting from the crystal as relaxed in vdW-DF3-opt2", "program": "VASP 6.6.1", "in_general": "The elastic constants, from strained cells in the ground state's own method, give the speeds and the Debye temperature. Cahill's model gives the conductivity of a glass, and Slack's formula a rough one for the crystal, with no scattering calculated and the anharmonicity guessed from Poisson's ratio. In our test on 51 measured crystals, with r²SCAN's elastic constants, Slack's was typically off by a factor of 2.6, either way. The ground state's own program gives the stresses. Our own scripts fit the elastic constants to them, and apply the published formulas.", "caveats": ["The ground state's runs didn't search the filling of the open d or f shell, so a state of lower energy, perhaps with a gap, may have been missed."]}, "values": {"longitudinal_sound_speed_of_a_polycrystal_in_km/s": null, "shear_sound_speed_of_a_polycrystal_in_km/s": null, "Debye_mean_of_the_sound_speeds_in_km/s": null, "highest_sound_speed_in_any_direction_in_km/s": null, "lowest_sound_speed_in_any_direction_in_km/s": null, "acoustic_impedance_of_a_polycrystal_in_MRayl": null, "Debye_temperature_from_the_elastic_constants_in_K": null, "least_lattice_thermal_conductivity_at_300_K_by_Cahill's_model_in_W/(m_K)": null, "lattice_thermal_conductivity_at_300_K_by_Slack's_formula_in_W/(m_K)": null}, "structure": {"cell": {"a": 3.404, "c": 25.11}, "sites": [["Lu", "3a", 0, 0, 0], ["Fe", "6c", 0, 0, 0.2128], ["O", "6c", 0, 0, 0.127], ["O", "6c", 0, 0, 0.2913]], "relaxed_in": "vdW-DF3-opt2", "starting_structure": "a calculated one from the Materials Project"}, "notes_on_the_results": {"notes": ["Sound, from the elastic constants by VASP's vdW-DF3-opt2: not settled, since a strained cell's calculation failed."]}, "run_times": {"this_calculation": ["The learned potential PET-OMat, finite-difference Hessian to precondition DFT's relaxation, 5 runs (14 atoms): 9 to 11 s each on 4 vCPUs, summing to 50 s.", "VASP, vdW-DF3-opt2 relaxation in a fixed cell for the elastic constants, 4 runs (14 atoms, 1,008 k-points, spin-polarised, 4 steps): 2.0 to 2.4 h each on 16 vCPUs, summing to 8.9 h.", "VASP, vdW-DF3-opt2 relaxation in a fixed cell for the elastic constants, unfinished (14 atoms, 1,008 k-points, spin-polarised): 6.0 h on 16 vCPUs (AMD EPYC).", "Together these used 239 vCPU-hours."]}}